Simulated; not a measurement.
{"formula": "Ba2MgWO6", "space_group": "Fm-3m", "property": "orbital make-up of the electronic states", "method": {"name": "r²SCAN, with Löwdin's projections of the states", "program": "our DFT code", "known_error": "In our tests on 61 crystals, our DFT code and VASP agreed within 0.05 eV on a centre and 1 point on a share nine times in ten, but another choice of orbitals often changes a share by 10 to 60% of itself, and typically moves a centre by 0.1 eV, or by 0.3 for an early metal's d and 0.7 for a metal's p."}, "notes": ["Our DFT code projects the states on free atoms' orbitals, made orthogonal by Löwdin's method, and our own script averages over energy, so counts and shares are approximate.", "A shell's centre is the mean energy of the middle 80% of its filled states, over all its element's atoms, and its marks are the means around their 10% and 90% points. Its count includes its share of the bonds, so a formally empty shell has one too.", "What a shell has below the lowest energy that is counted, as in the 2s bands of N, O and F, is left out, so its count can be short.", "Energies are from the valence-band top, and states are counted down to −12 eV, or −17 for Ba 5p. A shell may have gaps between its marks, so its centre is a mean and needn't be a level. Weight in a distant band can pull a mark far out, and the centre too.", "The shares of the highest filled and the lowest empty state are means over any states that are degenerate with them. Those within 0.3 eV can differ, since a flatter band nearby can outweigh that state.", "The rest of the states lies in shells that aren't named, such as most elements' outer s, or in no orbital, as between the atoms. Most metals' empty p shells aren't projected on, so their neighbours' counts and shares take in part of that weight.", "The empty d shell of Ba is projected on for the shares, and not for the counts.", "The d shell of Ba is wide enough to take in part of the neighbours' states, so its weight in the filled states can be too high.", "These states are calculated without spin–orbit coupling, which would split Ba 5p and W 5d.", "The remaining notes are on the crystal's structure and ground state.", "In a wide-gap oxide of Ti, V, Nb, Ta, Mo or W, the gap in r²SCAN is typically 0 to 15% below the measured edge of absorption, by our tests."], "values": {"filled_shells": {"Ba 5p": {"electrons_per_atom": 5.9, "centre_eV": -10.23, "lower_mark_eV": -10.6, "upper_mark_eV": -8.7}, "W 5d": {"electrons_per_atom": 3.1, "centre_eV": -3.89, "lower_mark_eV": -5.2, "upper_mark_eV": -3.3}, "O 2p": {"electrons_per_atom": 5.2, "centre_eV": -1.95, "lower_mark_eV": -4.4, "upper_mark_eV": -0.4}}, "shares_within_0.3_eV_of_the_valence_band_top_percent": {"O 2p": 97, "Ba 5d": 2, "the rest": 1}, "shares_within_0.3_eV_of_the_conduction_band_bottom_percent": {"W 5d": 63, "O 2p": 22, "Ba 5d": 10, "the rest": 5}, "shares_of_the_highest_filled_state_percent": {"O 2p": 99, "the rest": 1}, "shares_of_the_lowest_empty_state_percent": {"W 5d": 67, "O 2p": 16, "Ba 5d": 13, "the rest": 4}}, "structure": {"cell": {"a": 8.113}, "sites": [["Ba", "8c", 0.25, 0.25, 0.25], ["Mg", "4a", 0, 0, 0], ["W", "4b", 0.5, 0.5, 0.5], ["O", "24e", 0.262, 0, 0]], "relaxed_in": "r²SCAN", "starting_structure": "a measured one from the Crystallography Open Database"}, "ground_state": {"method": "r²SCAN", "program": "our DFT code", "energy_above_hull_meV_per_atom": 0, "magnetic_order": "none"}, "notes_on_the_results": {"notes": ["The highest energy at which Ba 5p holds most of the states is −9.91 eV, and the next band begins 4.50 eV above that."]}, "run_times": {"this_property": ["Our DFT code, r²SCAN single point with density of states, 2 runs (10 atoms, 6×6×6 k-mesh, 12×12×12 k-mesh for the density of states): 4 to 9 s each on 16 vCPUs (AMD EPYC).", "Of these, the runs added for the analysis of the shells used 64 vCPU-seconds.", "Of these, the runs added for the analysis of the band edges used 2.4 vCPU-minutes."]}}